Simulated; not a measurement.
{"formula": "Cs3Rb2KF6", "space_group": "C2/m", "property": "relaxed structure and formation energy", "method": {"name": "r²SCAN", "program": "dft", "known_error": "On oxides and halides in our tests, it missed measured formation enthalpies by 0.07 eV per atom and volumes by 1% on average. Its competing phases and elements may have used any of our builds. Put on one zero, their energies agreed within 0.13 meV per atom in nine of ten, but about one magnetic run in fifty ended in another state."}, "notes": ["A learned potential took the relaxation's first steps, and DFT finished it. No distortion of lower symmetry was looked for, except any that an order of spins or orbitals brings, so the crystal may be unstable against one.", "The hull is built from a list of measured and predicted phases of these elements, in the same method. Most of those were relaxed by a learned potential and then loosely by DFT, which in a few left the potential's cell as it was.", "A label such as Cs1 counts that element's sites, in the structure's order.", "The formation energy is relative to bcc Cs, bcc Rb, bcc K and F₂ molecules.", "Our list of phases has no other structure of this formula, so none was compared.", "The gap of a halide in r²SCAN is typically 25 to 35% too narrow, by our tests."], "structure": {"cell": {"a": 7.062, "b": 12.229, "c": 7.083, "beta": 109.41}, "sites": [["Cs", "2a", 0, 0, 0], ["Cs", "4g", 0, 0.3324, 0], ["Rb", "4h", 0, 0.1665, 0.5], ["K", "2d", 0, 0.5, 0.5], ["F", "4i", 0.2533, 0, 0.7294], ["F", "8j", 0.2374, 0.3385, 0.7277]], "relaxed_in": "r²SCAN", "before_relaxation": {"source": "a calculated one from the Alexandria database", "space_group": "C2/m", "cell": {"a": 7.177, "b": 12.42, "c": 7.196, "beta": 109.49}, "sites": [["Cs", "2a", 0, 0, 0], ["Cs", "4g", 0, 0.3335, 0], ["Rb", "4h", 0, 0.1664, 0.5], ["K", "2d", 0, 0.5, 0.5], ["F", "4i", 0.2527, 0, 0.7312], ["F", "8j", 0.2393, 0.3378, 0.7309]]}}, "values": {"formation_energy_eV_per_atom": -2.86, "energy_above_hull_meV_per_atom": 13, "cohesive_energy_eV_per_atom": 3.67, "band_gap_eV": 6.33, "gap_is_direct": false, "least_direct_gap_eV": 6.36, "density_g_per_cm3": 4.16, "volume_Å3_per_atom": 24.04, "magnetic_order": "none", "dimensions_of_bonding": 3, "is_polar": false, "nearest_neighbours_Å": {"K–F": 2.74, "Rb–F": 2.83, "Cs–F": 2.95}, "neighbours": {"Cs1": "6 F (4 at 2.95 and 2 at 3.03 Å) [CsF₆ octahedron, angles 84 to 96°]", "Cs2": "6 F (4 at 2.95 and 2 at 3.02 Å) [CsF₆ octahedron, angles 84 to 94°]", "Rb": "6 F (2 at 2.83 and 4 at 2.84 Å) [RbF₆ octahedron, angles 84 to 94°]", "K": "6 F (4 at 2.74 and 2 at 2.75 Å) [KF₆ octahedron]", "F1": "1 K at 2.75 Å, 2 Rb at 2.84 Å and 3 Cs (2 at 2.95 and 1 at 3.03 Å)", "F2": "1 K at 2.74 Å, 2 Rb at 2.83 and 2.84 Å and 3 Cs (2 at 2.95 and 1 at 3.02 Å)"}, "lowest_mixture_of_other_formulas": [{"formula": "CsF", "space_group": "Fm-3m", "share_of_atoms": 0.5, "formation_energy_eV_per_atom": -2.856, "structure_is_from": "the Materials Project"}, {"formula": "RbF", "space_group": "Fm-3m", "share_of_atoms": 0.333, "formation_energy_eV_per_atom": -2.87, "structure_is_from": "the Materials Project"}, {"formula": "KF", "space_group": "Fm-3m", "share_of_atoms": 0.167, "formation_energy_eV_per_atom": -2.929, "structure_is_from": "the Materials Project"}], "energy_above_that_mixture_meV_per_atom": 13}, "notes_on_the_results": {"notes": ["No moments survive from a start with parallel spins.", "The band gap is indirect, from the zone-boundary point k = (0, 1, 0) to Γ. The least direct gap lies at Γ. Here k is in the reciprocal axes of the conventional cell."]}, "run_times": {"relaxation_and_ground_state": ["The learned potential PET-MAD, first guess at the structure, which DFT may not use (12 atoms): 13 s on 4 vCPUs (Intel Xeon).", "r²SCAN single point, 2 runs (12 atoms): 10 s (32 k-points, spin-polarised) and 20 s (135 k-points) on 4 vCPUs (Intel Xeon).", "r²SCAN relaxation (12 atoms, 32 k-points, 4 steps): 11 s on 4 vCPUs (Intel Xeon).", "r²SCAN single point with band energies (12 atoms, 32 k-points, bands at 84 k-points): 9 s on 16 vCPUs (Intel Xeon).", "r²SCAN single point with band energies (12 atoms, 32 k-points, bands at 17 k-points): 10 s on 4 vCPUs (Intel Xeon).", "Together these used 6.7 vCPU-minutes."]}}